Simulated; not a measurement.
{"formula": "Mn2SiO5", "space_group": "Pnnm", "property": "magnetic ground state among collinear orders", "method": {"name": "r²SCAN+U (U = 1.7 eV on Mn)", "program": "dft", "known_error": "On oxides and halides with a U in our tests, it told rightly whether a magnet has a net moment or is an antiferromagnet in 158 of 184, missed measured ordered moments by 0.3 μB on average, and gave an order to 10 of 11 that really have none. Its competing phases and elements may have used any of our builds. Put on one zero, their energies agreed within 0.13 meV per atom in nine of ten, but about one magnetic run in fifty ended in another state."}, "notes": ["The moments are spins alone, and a site's is that within a sphere whose radius is about 0.4 of its atom's shortest bond.", "A label such as Mn1 counts that element's sites, in the structure's order.", "In our tests on oxides, the gap in r²SCAN with a U missed measured ones by 0.5 eV on average, and was about as often too wide as too narrow."], "caution": "Some of these results are doubtful; see the notes after them.", "structure": {"cell": {"a": 8.061, "b": 8.356, "c": 5.78}, "sites": [["Mn", "4e", 0, 0, 0.2463], ["Mn", "4g", 0.3609, 0.1213, 0], ["Si", "4g", 0.257, 0.7505, 0], ["O", "4g", 0.1335, 0.0781, 0], ["O", "4g", 0.3627, 0.5802, 0], ["O", "4g", 0.403, 0.8887, 0], ["O", "8h", 0.1472, 0.7674, 0.2317]], "relaxed_in": "r²SCAN+U (U = 1.7 eV on Mn)", "starting_structure": "a calculated one from the Alexandria database"}, "values": {"magnetic_order": "antiferromagnetic", "kind_of_order_is_decided_in_this_method": false, "net_moment_μB_per_formula_unit": 0.0, "site_moments_μB": {"Mn1": [3.31, -3.31], "Mn2": [3.25, -3.25], "O4": [0.07, -0.07, 0.0]}, "list_of_orders": [{"order": "the ground state's order (spins opposed in all of the Mn1–Mn1 pairs at 2.86 Å, all at 2.94 Å, all of the Mn2–Mn2 pairs at 3.04 Å, none at 5.39 Å, all at 5.41 Å and 2/3 of the Mn1–Mn1 pairs at 5.80 Å)", "energy_meV_per_magnetic_atom": -28}, {"order": "spins opposed in all of the Mn1–Mn1 pairs at 2.86 Å, all at 2.94 Å, all of the Mn2–Mn2 pairs at 3.04 Å, all at 5.39 Å, none at 5.41 Å and 2/3 of the Mn1–Mn1 pairs at 5.80 Å", "energy_meV_per_magnetic_atom": -28}, {"order": "spins opposed in all of the Mn1–Mn1 pairs at 2.86 Å, none at 2.94 Å, all of the Mn2–Mn2 pairs at 3.04 Å, half at 5.39 Å, half at 5.41 Å and 2/3 of the Mn1–Mn1 pairs at 5.80 Å", "energy_meV_per_magnetic_atom": -27}, {"order": "parallel spins", "energy_meV_per_magnetic_atom": 0}]}, "ground_state": {"method": "r²SCAN+U", "program": "dft", "energy_above_hull_meV_per_atom": 34}, "notes_on_the_results": {"notes": ["By their coarse meshes of k-points, the list's energies can be several meV off.", "The magnetic order is undecided, since the lowest states are too close to rank with confidence. One of them has a net moment of 2.0 μB per formula unit, and the values are for another. Spins are opposed in all of the Mn1–Mn1 pairs at 2.85 Å and in all at 2.93 Å.", "This is the lowest state found from 43 collinear starts. The list's distances and energies, per Mn, are from rougher runs with fewer k-points, on the structure relaxed from parallel spins. With the two compared states relaxed and with the full k-points, this state lies 30 meV per Mn below parallel spins. The gap depends on the order: in r²SCAN+U and on the same k-points, another state, with a net moment of 2.0 μB per formula unit, has a gap that is 0.29 eV narrower. The list leaves out further states, from −25 up.", "In its magnetic order, a distortion strains the crystal by up to 0.2% and shifts atoms by up to 0.01 Å, which is averaged out in the structure that is given.", "The electrons with a U may settle in several states, and this is the lowest that a search found in this cell."]}}